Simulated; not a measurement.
{"formula": "Y3Mg3IrPtCu", "space_group": "P-6", "property": "Bader charges", "method": {"name": "r²SCAN, with Bader's analysis of the density", "program": "our DFT code", "known_error": "In our tests on over 100 crystals, our DFT code's and VASP's mean charges of an element differed by 0.01 e in the median, and by about 0.3 e at most, in perchlorates, where our DFT code's match a calculation with all the electrons."}, "notes": ["A Bader charge is not an oxidation state: in a salt it's usually smaller, and in an alloy it also counts how the atoms share the space.", "Our own script averages the atoms' charges, and gives any maximum of the density on a bond between two like atoms of a non-metal or metalloid to those atoms.", "Electrons between the atoms, as in an electride, count as an atom's unless the density has a maximum there.", "The values leave out spin–orbit coupling."], "values": {"mean_charges_e": {"Y": 1.6, "Mg": 1.36, "Ir": -3.14, "Pt": -2.75, "Cu": -3.01}, "mean_basin_volumes_Å3": {"Y": 16.5, "Mg": 7.8, "Ir": 38.8, "Pt": 38.0, "Cu": 38.5}}, "structure": {"cell": {"a": 7.417, "c": 3.949}, "sites": [["Y", "3j", 0.0786, 0.3246, 0], ["Mg", "3k", 0.4223, 0.3339, 0.5], ["Ir", "1b", 0, 0, 0.5], ["Pt", "1d", "1/3", "2/3", 0.5], ["Cu", "1e", "2/3", "1/3", 0]], "relaxed_in": "r²SCAN", "starting_structure": "a calculated one from the Open Quantum Materials Database"}, "ground_state": {"method": "r²SCAN", "program": "our DFT code", "energy_above_hull_meV_per_atom": 0, "magnetic_order": "none"}, "run_times": {"this_property": ["Our DFT code, r²SCAN single point with Bader charges (9 atoms, 588 k-points): 29 s on 4 vCPUs (AMD EPYC)."]}}